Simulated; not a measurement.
{"reaction": "[NbO(OH)₃(H₂O)₂] + C₆H₆O₂ ⇌ [NbO(C₆H₅O₂)(OH)₂(H₂O)] + 2 H₂O", "what": "Exchange of hydroxide, oxide or water for C₆H₆O₂, to give Nb(V) with 1 × catecholate, at a net charge of 0", "ligand": {"name": "catecholate", "as_a_neutral_molecule": "C₆H₆O₂", "SMILES_without_its_movable_protons,_and_with_its_donors_numbered": "[O-:1]c1ccccc1[O-:2]"}, "about": "An equilibrium in water at 25 °C and infinite dilution, of the sort that decides what wet etches, cleans and polishes dissolve and keep in solution. A complex here has one central atom, and is given in its lowest form found, with whatever number of bound waters that has. Ions and ligands are crossed to fill series, so many of these species would really precipitate, polymerise or react further, or form too slowly to be seen, and none of that is considered.", "series": ["Exchange of hydroxide, oxide or water for C₆H₆O₂, to give M(V) with 1 × catecholate, at a net charge of 0", "Exchange of hydroxide, oxide or water for L, with a charge of 0, to give Nb(V) with 1 × L, at a net charge of 0", "Exchange of hydroxide, oxide or water for C₆H₆O₂, to give Nb(V) with n × catecholate, at a net charge of 0", "Exchange of hydroxide, oxide or water for C₆H₆O₂, to give Nb(V) with 1 × catecholate, at a net charge of q"], "method": {"solvent": "There are two models of the water, both inside a continuum. The fuller one gives each solute 12 explicit outer waters, beyond any that are bound to its centre. The other has no outer waters. The continuum has no hydrogen bonds, and hydrates small or highly charged ions too weakly, so without outer waters a reaction that neutralises charge is often too favourable by many powers of ten.", "structures": "The learned potential OrbMol-v2, with a cheap continuum and corrections from DFT, searched the number of bound waters, the donors, the protons' places, the shape and the conformation. The lowest forms were then relaxed in B3LYP-D4 by PySCF, in C-PCM water with SMD's radii, with def2-SVP on H to F, def2-TZVP on heavier atoms (less the main groups' f functions), and diffuse functions on N, chalcogens and halogens. They were ranked by their free energy in ωB97M-V, the main method, less 8 kJ/mol for each bound water, which is our estimate of its gain from outer waters. The lowest was given outer waters, as were any close second and any likely form with one or two more bound waters, which may last only among outer ones. The lowest of those was then taken, by that method and the potential's vibrations, or by DFT's own where those were in doubt. It's used in every method. The model with no outer waters uses the form from which that cluster was begun, which needn't be its own lowest. Except under its clusters, a species is described below as it is with no outer waters.", "outer_waters": "The learned potential searched about 250 arrangements of the outer waters on that form, and B3LYP-D4 relaxed the whole of the likeliest cluster in which the solute keeps its protons and ligands. Its vibrations are from one-sided differences of DFT's forces, less the potential's estimate of their anharmonic error. A solute X has the chemical potential of X(H₂O)₁₂, less that of (H₂O)₁₂ at a twelfth of the liquid's concentration. One minimum so stands for the liquid's many arrangements. Bound waters may come off as it relaxes, which leaves more than 12 outer ones, and those further ones are subtracted at water's own chemical potential. The solute's conformation isn't searched again among the waters, so it may keep an inner hydrogen bond that they would really open. A free ligand, or an ion with only water's ligands, usually has the mean of two or three independent searches. Any CCSD(T) value with outer waters is ωB97M-V's, plus what CCSD(T) changes in the reaction without them, in which each proton is for this counted as H₃O⁺ less H₂O. There is none if a species has another form among the waters.", "free_energies": "All methods share the terms for nuclear motion: a rigid rotor with B3LYP-D4's unscaled harmonic vibrations, from differences of its forces, with Grimme's free-rotor entropy for modes under about 100 cm⁻¹. Small imaginary wavenumbers, which waters' nearly free turns often give, count as real. The terms include the spin's multiplicity and the symmetry number, which for a complex and its clusters is that of its donors on the nearest ideal polyhedron, halved if it's chiral and its ligand isn't. A linear complex has the whole molecule's, if that is larger. Other forms, conformers and orbital degeneracy aren't counted. Solutes are at 1 mol/L, and water is the pure liquid.", "stand_ins": "So it searched again, with a closed-shell element standing in for the centre, for the outer waters of [NbO(OH)₃(H₂O)₂], and for the outer waters of [NbO(C₆H₅O₂)(OH)₂(H₂O)]. DFT relaxed both results with the real element, and the second was taken if it was clearly lower or a new form.", "energies": "Final energies are single points by PySCF, in the def2-TZVPD basis with density fitting, in SMD's continuum of water at 25 °C, with SMD18's radii for Br and I and at least 2 Å for each metal. Elements past Kr have def2's scalar-relativistic core potentials, and there is no other relativity, no spin–orbit coupling and no counterpoise correction. The second continuum is C-PCM, with 1.2 times the van der Waals radii (1.32 Å for H, and at least 2.4 Å for metals) and no surface tensions. The values in a vacuum are on the same structures. There most ions with two or more negative charges don't bind their last electrons, which only the basis holds in. CCSD(T) is a composite estimate of its basis limit in a vacuum, with ωB97M-V's solvation energy added: Hartree–Fock in quadruple zeta, MP2's correlation extrapolated from triple and quadruple zeta (both by PySCF), and Psi4's DLPNO-CCSD(T) less its local MP2 in triple zeta, with its normal cut-offs, but for a tight one on pairs and looser ones on triples. The bases are jun-cc-pV(n+d)Z for H, B to F and Al to Cl, cc-pwCVnZ for the d block, and aug-cc-pwCVnZ less its highest diffuse shell for the heavier p block, with core potentials from Cu on. The d block's outer cores and the heavier p block's d shells are correlated, and other cores are frozen. On 14 small reactions of ours, the local approximation was 0.014 eV (0.6% of their mean size) from canonical CCSD(T) on average, and at most 0.04 eV (3%), and bound every complex a little too weakly. The local approximation can err more for a metal's oxo ions than for other species. On seven such reactions it was within 0.04 eV of canonical CCSD(T) for four, and off by 1.0, 2.2 and 2.3 powers of ten for the rest, the last being for HMnO₄'s pKa with no outer waters, which it puts at −2.0 against the canonical −4.3 (about 50% off).", "water": "With outer waters, a water molecule's chemical potential is the step from (H₂O)₁₂ to (H₂O)₁₃, by the means of about 16 searches of each. Without them, it's that of one molecule in the continuum, at 55.34 mol/L.", "properties": "Charges, spins and Wiberg's bond orders are of ωB97M-V's orbitals in SMD, in intrinsic atomic orbitals that are built on the free atoms' Hartree–Fock orbitals. The frontier levels are that calculation's too, where the lowest empty one is often a diffuse state, and the dipole is about the centre of mass.", "tests": "Of 464 species that were searched again with twice the starts, 13 came out over 14 kJ/mol lower with outer waters, which is 2.5 powers of ten in a constant, and 13 as much higher. The largest fall was 25 kJ/mol. Of 925 searches of outer waters on ions that had several, 1 ended over 25 kJ/mol above their middle one, or the lower of two. Such a stray is left out, but wouldn't be noticed in a complex with a ligand, which nearly always has only one. In 189 reactions with no outer waters, ωB97M-V/def2-QZVPPD was 2.9 kJ/mol from the main method on average (4.2% of their free energies' mean size). In 189 reactions with no outer waters, ωB97M-V by Psi4 was 0.9 kJ/mol from the main method on average (1.3% of their free energies' mean size).", "runs": "The runs below include those on rival forms, whose warnings needn't apply to the forms that are used."}, "results": [{"model": "with 12 outer waters", "equation": "[NbO(OH)₃(H₂O)₂] + C₆H₆O₂ ⇌ [NbO(C₆H₅O₂)(OH)₂(H₂O)] + 2 H₂O", "known_error": "We found too few measured constants of this sort to check it. As a rough guide, this is the check of our binding constants. Against 553 binding constants that were measured, or follow from measured constants, ωB97M-V's values with 12 outer waters were 2.5 powers of ten off on average (50% of their mean size), with a mean error of +1.8.", "scatter": "Independent searches of one solute's outer waters scatter by about 6 kJ/mol, which here is a standard deviation of about 1.4 in the value.", "log₁₀ K of exchange": {"ωB97M-V": 4.3, "PBE0-D3(BJ)": 6.4, "r²SCAN-D4": 5.0, "CCSD(T)": 5.2}, "agreement": "The 4 methods agree in sign, and span 2.1, or 49% of ωB97M-V's value. They share the structures and the model of the water, whose errors aren't in that spread."}, {"model": "with no outer waters", "equation": "[NbO(OH)₃(H₂O)₂] + C₆H₆O₂ ⇌ [NbO(C₆H₅O₂)(OH)₂(H₂O)] + 2 H₂O", "known_error": "We found too few measured constants of this sort to check it. As a rough guide, this is the check of our binding constants. Against 553 binding constants that were measured, or follow from measured constants, ωB97M-V's values with no outer waters were 9.3 powers of ten off on average (185% of their mean size), with a mean error of +9.3.", "log₁₀ K of exchange": {"ωB97M-V": 2.6, "PBE0-D3(BJ)": 3.3, "r²SCAN-D4": 2.7, "LC-ωPBE-D3(BJ)": 3.4, "CCSD(T)": 3.4}, "agreement": "The 5 methods agree in sign, and span 0.8, or 31% of ωB97M-V's value. They share the structures and the model of the water, whose errors aren't in that spread.", "in_another_continuum": {"ωB97M-V in C-PCM": 2.0}}], "free_energy's_parts_kJ_per_mol": {"ωB97M-V energy in a vacuum": 6.0, "ωB97M-V SMD solvation": -14.1, "B3LYP-D4 nuclear motion, with spin and symmetry": -6.6, "total with no outer waters": -14.7, "ωB97M-V change to the model with outer waters": -10.0, "total with 12 outer waters": -24.8}, "species": [{"species": "[NbO(OH)₃(H₂O)₂]", "spin": "singlet", "coordination_number": 6, "shape": "distorted octahedral", "opposite_each_other": ["H₂O and O", "H₂O and OH"], "bonds_to_the_centre": [{"donor": "O", "B3LYP-D4_lengths_Å": [1.738], "ωB97M-V_bond_orders": [1.81]}, {"donor": "OH", "B3LYP-D4_lengths_Å": [1.953, 1.971, 1.981], "ωB97M-V_bond_orders": [0.82, 0.78, 0.74]}, {"donor": "H₂O", "B3LYP-D4_lengths_Å": [2.306, 2.452], "ωB97M-V_bond_orders": [0.26, 0.17]}], "ωB97M-V_charges_e": {"Nb": 1.81, "OH, on average": -0.46, "O": -0.71, "H₂O, on average": 0.14}, "most_positive_proton": {"on": "O", "ωB97M-V_charge_e": 0.436, "B3LYP-D4_bond_length_Å": 0.971}, "ωB97M-V_levels_eV": {"highest filled": -10.739, "lowest empty": 0.61}, "ωB97M-V_dipole_D": 14.26, "ωB97M-V_SMD_solvation_energy_kJ_per_mol": -180.0, "CCSD_T1_diagnostic": 0.0206, "B3LYP-D4_zero_point_energy_kJ_per_mol": 235.9, "symmetry_number": 1, "searched": {"relaxations by the learned potential": 264, "constitutions ranked by DFT": 18, "forms that DFT began to relax": 6}, "other_forms": [{"form": "[NbO(OH)₃(H₂O)]", "spin": "singlet", "shape": "trigonal bipyramidal", "donors": {"O": 1, "OH": 3, "H₂O": 1}, "free_energy_above_it_with_no_outer_waters_kJ_per_mol": {"ωB97M-V": -0.7, "PBE0-D3(BJ)": -6.0, "r²SCAN-D4": 1.4, "LC-ωPBE-D3(BJ)": -3.2}}, {"form": "[NbO(OH)₃]", "spin": "singlet", "shape": "tetrahedral", "donors": {"OH": 3, "O": 1}, "free_energy_above_it_with_no_outer_waters_kJ_per_mol": {"ωB97M-V": -1.9, "PBE0-D3(BJ)": -12.2, "r²SCAN-D4": 1.2, "LC-ωPBE-D3(BJ)": -9.0}}], "forms_compared_with_outer_waters": {"about": "Each is from its own search, and as DFT left it. Their free energies are by ωB97M-V and the learned potential's vibrations, and are unsure by about 10 kJ/mol. ", "forms": [{"form": "[NbO(OH)₃(H₂O)₂]", "spin": "singlet", "shape": "octahedral", "donors": {"OH": 3, "O": 1, "H₂O": 2}, "free_energy_kJ_per_mol": 0}, {"form": "[NbO(OH)₃(H₂O)]", "spin": "singlet", "shape": "trigonal bipyramidal", "donors": {"OH": 3, "O": 1, "H₂O": 1}, "free_energy_kJ_per_mol": 29}]}, "its_clusters_with_outer_waters": [{"hydrogen_bonds_given_to_the_outer_waters": 7, "hydrogen_bonds_taken_from_them": 5, "ωB97M-V_charge_on_them_e": 0.13, "B3LYP-D4_bonds_to_the_centre_Å": {"O": [1.759], "OH": [1.932, 1.984, 1.989], "H₂O": [2.206, 2.498]}, "ωB97M-V_chemical_potential_less_that_with_no_outer_waters_kJ_per_mol": -8.4}, {"hydrogen_bonds_given_to_the_outer_waters": 7, "hydrogen_bonds_taken_from_them": 6, "ωB97M-V_charge_on_them_e": 0.07, "B3LYP-D4_bonds_to_the_centre_Å": {"O": [1.76], "OH": [1.939, 1.961, 2.013], "H₂O": [2.227, 2.421]}, "ωB97M-V_chemical_potential_less_that_with_no_outer_waters_kJ_per_mol": 0.2}]}, {"species": "C₆H₆O₂", "spin": "singlet", "the_ligands'_movable_protons_are_on": {"phenolic O": 2}, "most_positive_proton": {"on": "O", "ωB97M-V_charge_e": 0.426, "B3LYP-D4_bond_length_Å": 0.97}, "ωB97M-V_most_negative_donor's_charge_e": -0.57, "ωB97M-V_levels_eV": {"highest filled": -8.312, "lowest empty": 1.026}, "ωB97M-V_dipole_D": 3.54, "ωB97M-V_SMD_solvation_energy_kJ_per_mol": -33.1, "CCSD_T1_diagnostic": 0.0114, "B3LYP-D4_zero_point_energy_kJ_per_mol": 284.4, "symmetry_number": 1, "searched": {"relaxations by the learned potential": 132, "constitutions ranked by DFT": 1, "forms that DFT began to relax": 2}, "its_clusters_with_outer_waters": [{"hydrogen_bonds_given_to_the_outer_waters": 2, "hydrogen_bonds_taken_from_them": 3, "ωB97M-V_charge_on_them_e": 0.05, "ωB97M-V_chemical_potential_less_that_with_no_outer_waters_kJ_per_mol": 5.6}, {"hydrogen_bonds_given_to_the_outer_waters": 2, "hydrogen_bonds_taken_from_them": 3, "ωB97M-V_charge_on_them_e": 0.03, "ωB97M-V_chemical_potential_less_that_with_no_outer_waters_kJ_per_mol": 10.7}, {"hydrogen_bonds_given_to_the_outer_waters": 2, "hydrogen_bonds_taken_from_them": 3, "ωB97M-V_charge_on_them_e": 0.04, "ωB97M-V_chemical_potential_less_that_with_no_outer_waters_kJ_per_mol": 4.7}]}, {"species": "[NbO(C₆H₅O₂)(OH)₂(H₂O)]", "spin": "singlet", "coordination_number": 6, "shape": "distorted octahedral", "opposite_each_other": ["H₂O and OH", "O and phenolic OH of C₆H₅O₂"], "bonds_to_the_centre": [{"donor": "phenolic O of C₆H₅O₂", "B3LYP-D4_lengths_Å": [2.006], "ωB97M-V_bond_orders": [0.66]}, {"donor": "phenolic OH of C₆H₅O₂", "B3LYP-D4_lengths_Å": [2.474], "ωB97M-V_bond_orders": [0.15]}, {"donor": "O", "B3LYP-D4_lengths_Å": [1.736], "ωB97M-V_bond_orders": [1.81]}, {"donor": "OH", "B3LYP-D4_lengths_Å": [1.948, 1.951], "ωB97M-V_bond_orders": [0.84, 0.82]}, {"donor": "H₂O", "B3LYP-D4_lengths_Å": [2.292], "ωB97M-V_bond_orders": [0.27]}], "ωB97M-V_charges_e": {"Nb": 1.8, "C₆H₅O₂": -0.42, "OH, on average": -0.43, "O": -0.7, "H₂O": 0.17}, "the_ligands'_movable_protons_are_on": {"phenolic O, bound to the centre": 1}, "most_positive_proton": {"on": "O", "ωB97M-V_charge_e": 0.44, "B3LYP-D4_bond_length_Å": 0.971}, "ωB97M-V_levels_eV": {"highest filled": -8.318, "lowest empty": 0.67}, "ωB97M-V_dipole_D": 15.0, "ωB97M-V_SMD_solvation_energy_kJ_per_mol": -165.6, "CCSD_T1_diagnostic": 0.0184, "B3LYP-D4_zero_point_energy_kJ_per_mol": 398.5, "symmetry_number": 0.5, "searched": {"relaxations by the learned potential": 528, "constitutions ranked by DFT": 75, "forms that DFT began to relax": 12}, "other_forms": [{"form": "[Nb(C₆H₄O₂)(OH)₃(H₂O)]", "spin": "singlet", "shape": "octahedral", "donors": {"phenolic O of C₆H₄O₂": 2, "OH": 3, "H₂O": 1}, "free_energy_above_it_with_no_outer_waters_kJ_per_mol": {"ωB97M-V": -7.1, "PBE0-D3(BJ)": -11.8, "r²SCAN-D4": -19.5, "LC-ωPBE-D3(BJ)": -5.6}}, {"form": "[NbO(C₆H₅O₂)(OH)₂(H₂O)₂]", "spin": "singlet", "shape": "octahedral", "donors": {"phenolic O of C₆H₅O₂": 1, "O": 1, "OH": 2, "H₂O": 2}, "the_ligands'_movable_protons_are_on": {"phenolic O": 1}, "free_energy_above_it_with_no_outer_waters_kJ_per_mol": {"ωB97M-V": 8.8, "PBE0-D3(BJ)": 10.3, "r²SCAN-D4": 8.9, "LC-ωPBE-D3(BJ)": 12.2}}], "B3LYP-D4_harmonic_wavenumbers_cm⁻¹": "49 83 106 112 140 157 176 186 207 219 224 240 250 280 290 299 313 338 401 425 468 532 562 574 582 588 632 641 654 679 755 767 810 878 880 925 961 1004 1041 1103 1147 1158 1237 1290 1302 1381 1489 1526 1582 1640 1656 3182 3189 3197 3204 3744 3765 3784 3799 3821", "B3LYP-D4_atoms_Å": "Nb 0.000 0.000 0.000; O 1.778 -1.526 -0.793; C 1.674 -1.779 -2.141; C 2.539 -2.585 -2.871; C 2.310 -2.749 -4.244; C 1.230 -2.108 -4.860; C 0.364 -1.296 -4.115; C 0.581 -1.128 -2.744; O -0.211 -0.370 -1.960; H 3.377 -3.076 -2.369; H 2.982 -3.381 -4.830; H 1.055 -2.238 -5.931; H -0.483 -0.790 -4.584; O 1.205 0.201 1.522; O -0.928 -1.607 0.592; O -1.232 1.187 0.299; O 1.489 1.501 -0.885; H 2.522 -1.981 -0.365; H 2.070 -0.236 1.545; H -0.467 -2.458 0.516; H 1.665 1.476 -1.840; H 2.354 1.583 -0.449", "forms_compared_with_outer_waters": {"about": "Each is from its own search, and as DFT left it. Their free energies are by ωB97M-V and the learned potential's vibrations, and are unsure by about 10 kJ/mol. ", "forms": [{"form": "[NbO(C₆H₅O₂)(OH)₂(H₂O)]", "spin": "singlet", "shape": "octahedral", "donors": {"phenolic OH of C₆H₅O₂": 1, "phenolic O of C₆H₅O₂": 1, "OH": 2, "O": 1, "H₂O": 1}, "the_ligands'_movable_protons_are_on": {"phenolic O, bound to the centre": 1}, "free_energy_kJ_per_mol": 0}, {"form": "[Nb(C₆H₄O₂)(OH)₃(H₂O)]", "spin": "singlet", "shape": "octahedral", "donors": {"phenolic O of C₆H₄O₂": 2, "OH": 3, "H₂O": 1}, "free_energy_kJ_per_mol": 6}, {"form": "[NbO(C₆H₅O₂)(OH)₂(H₂O)₂]", "spin": "singlet", "shape": "octahedral", "donors": {"phenolic O of C₆H₅O₂": 1, "O": 1, "OH": 2, "H₂O": 2}, "the_ligands'_movable_protons_are_on": {"phenolic O": 1}, "free_energy_kJ_per_mol": 21}]}, "its_clusters_with_outer_waters": [{"hydrogen_bonds_given_to_the_outer_waters": 5, "hydrogen_bonds_taken_from_them": 5, "ωB97M-V_charge_on_them_e": 0.18, "B3LYP-D4_bonds_to_the_centre_Å": {"phenolic O of C₆H₅O₂": [2.035], "phenolic OH of C₆H₅O₂": [2.388], "O": [1.757], "OH": [1.927, 1.949], "H₂O": [2.25]}, "ωB97M-V_chemical_potential_less_that_with_no_outer_waters_kJ_per_mol": -25.2}], "the_first_cluster's_B3LYP-D4_atoms_Å": "Nb 0.000 0.000 0.000; O 1.611 -1.547 -0.847; C 1.530 -1.740 -2.194; C 2.362 -2.572 -2.937; C 2.166 -2.664 -4.324; C 1.155 -1.925 -4.946; C 0.320 -1.087 -4.194; C 0.505 -0.996 -2.812; O -0.255 -0.228 -2.006; H 3.150 -3.139 -2.438; H 2.813 -3.316 -4.915; H 1.010 -1.999 -6.027; H -0.475 -0.506 -4.667; O 1.078 -0.004 1.624; O -1.076 -1.507 0.535; O -1.108 1.352 0.170; O 1.685 1.312 -0.709; H 2.091 -2.298 -0.340; H 1.781 0.645 1.888; H -0.828 -2.260 1.145; H 1.747 1.516 -1.691; H 1.772 2.184 -0.234; O -0.446 -3.563 2.141; H -0.144 -4.210 1.466; H 0.385 -3.209 2.531; O -2.125 1.389 -3.152; H -2.658 1.748 -2.427; H -1.488 0.771 -2.717; O 3.106 1.689 2.290; H 3.690 1.274 1.617; H 2.750 2.482 1.834; O 2.667 -3.469 0.454; H 1.962 -4.139 0.291; H 2.514 -3.152 1.375; O -0.791 3.901 1.018; H -0.996 2.989 0.687; H -1.221 4.502 0.392; O 1.972 1.906 -3.266; H 1.996 1.077 -3.769; H 1.159 2.375 -3.590; O 1.869 3.605 0.678; H 2.283 4.369 0.250; H 0.913 3.842 0.815; O 0.445 -5.019 -0.076; H 0.347 -5.964 -0.268; H -0.175 -4.542 -0.687; O 1.904 -2.276 2.805; H 2.352 -2.089 3.643; H 1.624 -1.400 2.426; O -0.287 3.165 -4.111; H -1.012 2.591 -3.753; H -0.401 4.022 -3.673; O 4.216 0.345 0.080; H 3.353 0.590 -0.319; H 4.878 0.807 -0.455; O -1.313 -3.469 -1.479; H -0.956 -3.143 -2.319; H -1.275 -2.695 -0.873"}], "run_times": ["a search by a learned potential (OrbMol-v2, with a cheap continuum), with single points by B3LYP-D4 in C-PCM water in PySCF, 4 runs (3 to 28 atoms): 18 to 684 s each on 8 vCPUs (AMD EPYC).", "relaxation of the likeliest forms by B3LYP-D4 in C-PCM water, in PySCF, 4 runs (14 to 25 atoms): 178 to 1,062 s each on 8 vCPUs (AMD EPYC).", "a search by a learned potential (OrbMol-v2, with a cheap continuum), with single points and forces by B3LYP-D4 in C-PCM water in PySCF, 3 runs (17 to 28 atoms): 160 to 1,533 s each on 8 vCPUs (AMD EPYC, Intel Xeon).", "relaxation of the likeliest forms by B3LYP-D4 in C-PCM water, in PySCF, 2 runs (3 to 14 atoms): 17 to 51 s each on 4 vCPUs (AMD EPYC).", "vibrations by B3LYP-D4 in C-PCM water, in PySCF, 4 runs (3 to 14 atoms): 5 to 352 s each on 4 vCPUs (AMD EPYC).", "def2-TZVPD single points in PySCF, in four functionals in SMD water, and in ωB97M-V also in C-PCM and a vacuum, 11 runs (3 to 22 atoms): 11 to 1,058 s each on 4 vCPUs (AMD EPYC, Intel Xeon).", "vibrations by B3LYP-D4 in C-PCM water, in PySCF, 4 runs (14 to 25 atoms): 190 to 1,095 s each on 16 vCPUs (AMD EPYC).", "a search for forms with more bound waters by a learned potential (OrbMol-v2, with a cheap continuum), with single points by B3LYP-D4 in C-PCM water in PySCF, 2 runs (17 to 25 atoms): 50 to 83 s each on 8 vCPUs (AMD EPYC).", "a search of outer waters by a learned potential (OrbMol-v2, with a cheap continuum), 10 runs (44 to 61 atoms): 322 to 1,377 s each on 32 vCPUs (AMD EPYC, Intel Xeon).", "relaxation with outer waters by B3LYP-D4 in C-PCM water, in PySCF, 15 runs (44 to 58 atoms): 398 to 1,544 s each on 16 vCPUs (AMD EPYC, Intel Xeon).", "a search of outer waters by a learned potential (OrbMol-v2, with a cheap continuum), with a closed-shell stand-in for the centre, 7 runs (44 to 61 atoms): 892 to 2,357 s each on 32 vCPUs (AMD EPYC, Intel Xeon).", "def2-TZVPD single points in PySCF, in three functionals in SMD water, 7 runs (44 to 50 atoms): 698 to 1,120 s each on 16 vCPUs (AMD EPYC, Intel Xeon).", "vibrations with outer waters by B3LYP-D4 in C-PCM water, in PySCF, 13 runs (50 to 58 atoms): 1,084 to 2,298 s each on 32 vCPUs (AMD EPYC, Intel Xeon).", "def2-TZVPD single points in PySCF, in four functionals in SMD water, and in ωB97M-V also in C-PCM and a vacuum, 3 runs (25 atoms): 676 to 690 s each on 8 vCPUs (AMD EPYC, Intel Xeon).", "def2-TZVPD single points in PySCF, in three functionals in SMD water, 3 runs (58 to 61 atoms): 1,536 to 2,186 s each on 32 vCPUs (AMD EPYC, Intel Xeon).", "relaxation with outer waters by B3LYP-D4 in C-PCM water, in PySCF, 2 runs (61 atoms): 774 to 883 s each on 32 vCPUs (AMD EPYC)."]}